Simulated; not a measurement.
{"series": "dissociative adsorption, as the face changes (reaction: SbCl₃(g) → SbCl₂* + Cl*; crystal: Si; cover of the other sites: H)", "what_changes": "the face", "about": "These values are gathered from the members' own records, and the series may have further members that aren't given here. A pair of members is compared in the methods that have both. The methods disagree on it if two put it in opposite orders, each by more than any stated margin, and it's otherwise too close to tell if one is within that margin. Signs are counted likewise. A percentage is null where the mean size is within the margin. Agreement between methods doesn't show that they're right.", "quantities": [{"quantity": "the largest rise on the whole way from the reactants to the products, any desorption included, in eV", "methods_and_checks": [{"for": ["(001)-2×1 with rebonded SB steps, at two neighbouring rebonded atoms at a step's foot (bare Si and bare Si)"], "about": "Plane-wave PAW DFT on slabs in the DFT code, with no zero-point terms. A learned potential proposed the structures, r²SCAN+rVV10 converged them, and any other method is a single point on those. This sort of step missed our check against measurements. Against 3 measured activation energies of hydrides' and HCl's sticking on Si(001) and Ge(001), with zero-point terms added and the lowest of our mechanisms for each, r²SCAN+rVV10 was off by 0.33 eV on average (98% of their mean size), and too low in each. On the same structures the error was 0.26 eV (77%) in HSE06-D3(BJ), 0.21 eV (62%) in rev-vdW-DF2, 0.19 eV (57%) in RPBE. An apparent activation energy of sticking is only a rough measure of the saddle's energy from the gas. RPBE has no dispersion term, so can put a state that dispersion binds, as it does a large adsorbed molecule, far too high. The methods' agreement is therefore also counted without it."}, {"for": ["(001)-2×1, at the two atoms of one dimer (bare Si and bare Si)", "(110), at two bonded surface atoms (bare Si and bare Si)"], "about": "Plane-wave PAW DFT on slabs in the DFT code, with no zero-point terms. A learned potential proposed the structures, r²SCAN+rVV10 converged them, and any other method is a single point on those. This sort of step missed our check against measurements. Against 3 measured activation energies of hydrides' and HCl's sticking on Si(001) and Ge(001), with zero-point terms added and the lowest of our mechanisms for each, r²SCAN+rVV10 was off by 0.33 eV on average (98% of their mean size), and too low in each. On the same structures the error was 0.26 eV (77%) in HSE06-D3(BJ), 0.21 eV (62%) in rev-vdW-DF2, 0.19 eV (57%) in RPBE. An apparent activation energy of sticking is only a rough measure of the saddle's energy from the gas. RPBE has no dispersion term, so can put a state that dispersion binds, as it does a large adsorbed molecule, far too high. The methods' agreement is therefore also counted without it. A value “on a cluster” is a hybrid's on the slab, corrected to the named method on a cluster that is cut from it, and so isn't independent of that hybrid's."}], "members": [{"member": "(001)-2×1 with rebonded SB steps, at two neighbouring rebonded atoms at a step's foot (bare Si and bare Si)", "note": "No saddle was found.", "r²SCAN+rVV10": 0.0}, {"member": "(001)-2×1, at the two atoms of one dimer (bare Si and bare Si)", "note": "A path with no barrier was found. The rise from the adsorbed complex is unknown."}, {"member": "(110), at two bonded surface atoms (bare Si and bare Si)", "note": "No saddle was found.", "r²SCAN+rVV10": 0.0}]}, {"quantity": "the reaction energy, in eV", "methods_and_checks": [{"for": ["(001)-2×1 with rebonded SB steps, at two neighbouring rebonded atoms at a step's foot (bare Si and bare Si)"], "about": "Plane-wave PAW DFT on slabs in the DFT code, with no zero-point terms. A learned potential proposed the structures, r²SCAN+rVV10 converged them, and any other method is a single point on those. This sort of step missed our check against measurements. Against 3 measured activation energies of hydrides' and HCl's sticking on Si(001) and Ge(001), with zero-point terms added and the lowest of our mechanisms for each, r²SCAN+rVV10 was off by 0.33 eV on average (98% of their mean size), and too low in each. On the same structures the error was 0.26 eV (77%) in HSE06-D3(BJ), 0.21 eV (62%) in rev-vdW-DF2, 0.19 eV (57%) in RPBE. An apparent activation energy of sticking is only a rough measure of the saddle's energy from the gas. RPBE has no dispersion term, so can put a state that dispersion binds, as it does a large adsorbed molecule, far too high. The methods' agreement is therefore also counted without it."}, {"for": ["(001)-2×1, at the two atoms of one dimer (bare Si and bare Si)", "(110), at two bonded surface atoms (bare Si and bare Si)"], "about": "Plane-wave PAW DFT on slabs in the DFT code, with no zero-point terms. A learned potential proposed the structures, r²SCAN+rVV10 converged them, and any other method is a single point on those. This sort of step missed our check against measurements. Against 3 measured activation energies of hydrides' and HCl's sticking on Si(001) and Ge(001), with zero-point terms added and the lowest of our mechanisms for each, r²SCAN+rVV10 was off by 0.33 eV on average (98% of their mean size), and too low in each. On the same structures the error was 0.26 eV (77%) in HSE06-D3(BJ), 0.21 eV (62%) in rev-vdW-DF2, 0.19 eV (57%) in RPBE. An apparent activation energy of sticking is only a rough measure of the saddle's energy from the gas. RPBE has no dispersion term, so can put a state that dispersion binds, as it does a large adsorbed molecule, far too high. The methods' agreement is therefore also counted without it. A value “on a cluster” is a hybrid's on the slab, corrected to the named method on a cluster that is cut from it, and so isn't independent of that hybrid's."}], "members": [{"member": "(001)-2×1 with rebonded SB steps, at two neighbouring rebonded atoms at a step's foot (bare Si and bare Si)", "r²SCAN+rVV10": -3.2, "HSE06-D3(BJ)": -3.52, "rev-vdW-DF2": -3.18, "RPBE": -2.25, "ωB97M-V": -3.69}, {"member": "(001)-2×1, at the two atoms of one dimer (bare Si and bare Si)", "r²SCAN+rVV10": -3.02, "HSE06-D3(BJ)": -3.31, "rev-vdW-DF2": -2.79, "RPBE": -1.79}, {"member": "(110), at two bonded surface atoms (bare Si and bare Si)", "r²SCAN+rVV10": -2.9, "CCSD(T) on a cluster": -3.1, "HSE06-D3(BJ)": -3.17, "rev-vdW-DF2": -2.67, "RPBE": -1.67, "ωB97M-V on a cluster": -3.1}], "agreement": {"margin": 0.03, "all methods but RPBE and CCSD(T) on a cluster and ωB97M-V on a cluster": {"on_each_member's_sign": {"agree": 3, "disagree": 0}, "on_each_pair's_order": {"agree": 3, "disagree": 0}}, "all methods": {"on_each_member's_sign": {"agree": 3, "disagree": 0}, "on_each_pair's_order": {"agree": 3, "disagree": 0}}, "HSE06-D3(BJ) against r²SCAN+rVV10": {"on_each_member's_sign": {"agree": 3, "disagree": 0}, "on_each_pair's_order": {"agree": 3, "disagree": 0}, "mean_difference": -0.293, "mean_absolute_difference_as_percent_of_the_mean_size": 9.6, "mean_absolute_difference_in_changes_between_members_as_percent_of_their_mean_size": 16.7}, "rev-vdW-DF2 against r²SCAN+rVV10": {"on_each_member's_sign": {"agree": 3, "disagree": 0}, "on_each_pair's_order": {"agree": 3, "disagree": 0}, "mean_difference": 0.16, "mean_absolute_difference_as_percent_of_the_mean_size": 5.3, "mean_absolute_difference_in_changes_between_members_as_percent_of_their_mean_size": 70.0}, "RPBE against r²SCAN+rVV10": {"on_each_member's_sign": {"agree": 3, "disagree": 0}, "on_each_pair's_order": {"agree": 3, "disagree": 0}, "mean_difference": 1.14, "mean_absolute_difference_as_percent_of_the_mean_size": 37.4, "mean_absolute_difference_in_changes_between_members_as_percent_of_their_mean_size": 93.3}}}]}